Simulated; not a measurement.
{"formula": "RbZnBe3F9", "space_group": "P-6c2", "property": "point defect", "of": {"defect": "interstitial F"}, "method": {"name": "r²SCAN supercell at one k-point, searched from several starting structures in PBEsol, corrected for its size, and set against HSE06's band edges", "program": "VASP 6.6.1, with our DFT code for the band edges and the permittivity, and pydefect 0.10.1 for the correction"}, "notes": ["Charges from +1 to −1 were calculated, in a supercell of 84 atoms whose images lie 9.7 Å apart. There, at one mean-value k-point, away from Γ, VASP relaxed ten defect structures with PBEsol, and then, with r²SCAN, the best at each charge that the defect held. A relaxation stops, often at its first step in the second functional, once it is predicted to gain under 4 meV more in the first or 8 meV in the second, and that gain is counted. One that runs out of steps may have up to 50 meV left. The size correction (after Kumagai and Oba) uses a static permittivity of 4.3 to 5.1 by axis.", "Each charge's spin was chosen at a k-point that splits degenerate levels, and in PBEsol unless another came close there, so a higher one may be the true one. Only its likeliest places were calculated, so a lower one may have been missed. Only the nearest neighbours are listed, so longer bonds may be left out.", "The remaining notes are on the crystal's structure and ground state.", "The gap of a halide in r²SCAN is typically 25 to 35% too narrow, by our tests."], "caution": "Some of these results are doubtful; see the notes after them.", "structure": {"cell": {"a": 6.675, "c": 9.674}, "sites": [["Rb", "2a", 0, 0, 0], ["Zn", "2c", "1/3", "2/3", 0], ["Be", "6k", 0.4561, 0.0559, 0.25], ["F", "6k", 0.4249, 0.2766, 0.25], ["F", "12l", 0.0817, 0.4213, 0.1192]], "relaxed_in": "r²SCAN", "starting_structure": "a calculated one from the Materials Project"}, "values": {"stable_charges": null, "transition_levels": null, "formation_energy_with_fermi_level_at_valence_band_top_eV": null, "formation_energy_with_fermi_level_in_mid_gap_eV": null}, "ground_state": {"method": "r²SCAN", "program": "our DFT code", "energy_above_hull_meV_per_atom": 0, "magnetic_order": "none"}, "notes_on_the_results": {"notes": ["The band edges are HSE06's, by our DFT code, 8.8 eV apart. Aligned by the mean electrostatic potential, HSE06's valence-band top lies 1.43 eV below r²SCAN's, and its conduction-band bottom 0.39 eV above r²SCAN's, whose gap is 6.98 eV with the supercell's settings. Unless it is said below, a deep level stays put while those edges move, so its depth changes by that edge's shift.", "The defect's levels aren't settled, since at a charge of +1 a run didn't finish or didn't settle.", "The study goes on without counting those runs of the defect, so none of the numbers below is settled. That leaves no calculated state at a charge of +1, though one there may be stable. It may lie far lower, so any formation energy below may be far too high, and any charge beyond those that were calculated is a guess. As the Fermi level rises through the gap, the defect's charge goes from 0 to −1. (0/−1) lies 3.37 eV above the valence-band top and 5.44 eV below the conduction-band bottom. A missing state could only deepen the acceptor level.", "At a charge of −1, it has 2 Rb at 2.52 Å, 9 F at 2.61 to 2.93 Å and 3 Be at 2.75 to 2.78 Å. At a charge of 0, with one unpaired electron and 81% of the atoms' spin on one F, it has 1 F at 2.16 Å.", "Formation energy, not settled: 0.88 eV with the Fermi level in mid-gap (1.91 eV at the valence-band top and −3.53 eV at the conduction-band bottom), under the conditions of growth that favour the defect most, with a chemical potential, counted from the element at 0 K, of −1.09 eV for F, in equilibrium with F₂ gas at 1000 K and 1 bar. Under the conditions that favour it least, it costs 2.88 eV more. Where the energy is below zero, the defect would form until it had moved the Fermi level.", "At a charge of 0 the defect can capture an electron from the conduction-band bottom, which frees 5.44 eV. Its luminescence isn't settled, since its levels aren't, so these numbers are only for information. The atoms then move, by 3.5 amu^½ Å in mass-weighted distance, and give 1.59 eV to phonons, so the emission peaks at 3.84 eV. Of that relaxation, 0.59 eV is the correction for the cell's size, mostly for the ions' polarisation beyond it. The motion and its forces are only those within the cell. By the forces that set off that motion, the phonons' mean energy is 67 meV, and so the Huang–Rhys factor is 24. That makes the band 0.77 eV wide at half its height in the cold, and 0.83 eV at 300 K. The two states' parabolas cross 2.3 eV up, which is the classical barrier to capture without light. Any error in HSE06's gap passes into these energies.", "At a charge of +1 at least one starting structure didn't settle, or rearranged the whole cell, and is left out."], "on_the_method": {"known_error": "This sort of defect wasn't checked systematically, but donors' levels deeper than 0.1 eV were 0.4 eV from measured ones on average, and anion vacancies' 0.6 eV; formation energies were 0.5 eV off for Schottky and Frenkel pairs, nearly all in halides, and a like calculation of neutral oxygen vacancies was 0.8 eV off."}}, "run_times": {"this_property": ["Our DFT code, r²SCAN single point (28 atoms, 48 k-points): 18 s on 4 vCPUs (Intel Xeon).", "Our DFT code, HSE06 single point with band energies (28 atoms, 18 k-points, bands at 1 k-point): 59 s on 16 vCPUs (Intel Xeon).", "Our DFT code, r²SCAN single point with band energies (28 atoms, 75 k-points, bands at 4 k-points): 26 s on 4 vCPUs (Intel Xeon).", "Our DFT code, r²SCAN DFPT Γ-point phonons, permittivity and Born charges with their ground state (28 atoms, 48 k-points, further k-points of its own for the field's response): 1.8 min on 16 vCPUs (Intel Xeon).", "pydefect, finite-size charge corrections, 9 runs: 2 to 3 s each on 4 vCPUs, summing to 22 s.", "Its runs, timed or not, include those on the perfect crystal, and any on an element, but not those behind its hull of competing phases."]}}